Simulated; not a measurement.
{"material": "amorphous SiO₂/largely crystalline HfO₂ with an oxide layer of 75% Ta and 25% Ba", "family": "dipole layers between amorphous silica and largely crystalline hafnia", "design": {"dopant": "Ta", "codopant": "Ba", "share": 25}, "added_cations_1e14_per_cm2": {"Ba": 1.81, "Ta": 5.44}, "method": "Learned potentials made this structure. NEP89 quenched the two films, and PET-MAD relaxed them, and then, with every mass set to 25 u, melted the middle of the stack at 5000 K, held it at 3200 K for 4.5 ps, cooled it to 1400 K in 9 ps and then to 100 K, and relaxed it. r²SCAN at 500 eV (PAW, Γ point, dipole correction) then relaxed it for up to 12 steps, towards 0.12 eV/Å. Atoms tagged 0 stayed where the potentials put them, and those tagged 2 moved as one body. The undoped stacks' and crystalline oxides' values were calculated beforehand in the DFT code, with the same PAW files. A threshold shift is the vacuum step of a blank, which is the same stack with a layer of HfO₂, less this stack's.", "check_against_measurements": "This method missed its check: for six elements, differences between mean shifts were 0.32 V off, where 0.25 was allowed and predicting no change gives 0.44. That supports a large change's direction, and not its size. The other quantities are unchecked. No measured shift was compared for Ba.", "limits": "There is no silicon channel, gate metal or fixed charge, and the layer was put at the interface by hand. The potentials have no explicit long-range electrostatics. PET-MAD's energies favour large dipoles more than r²SCAN's do, so it probably exaggerates differences between layers. The slab's free faces can set its gap. The melt's height is fixed by an assumed volume for each oxide, which the added thickness mostly repeats.", "note": "This is one small glass. Its step scatters from glass to glass by 0.6 to 1.2 V, depending on the layer, so only the mean of many is a prediction. A state's shares are as the DFT code divides it among the atoms, and another division would give other shares.", "zero_of_the_shifts": "The blank only adds HfO₂ to HfO₂, which should shift nothing, yet its vacuum step lies 0.26 ± 0.05 V from that of the stack with no layer, for an unknown cause. So the zero of these shifts is unsure by about that much, and those from the blank were mostly more negative than the measured ones.", "threshold_shift_of_all_cells_V": {"mean": -0.51, "standard_error": 0.082, "cells": 127, "mean_from_the_stack_with_no_layer": -0.246}, "r2SCAN": {"vacuum_step_hafnia_less_silica_eV": -1.377, "slab_gap_eV": 3.61, "highest_filled_state_shares": {"O": 0.94, "Si": 0.05, "Hf": 0.0, "Ta": 0.0, "Ba": 0.01}, "lowest_empty_state_shares": {"O": 0.34, "Si": 0.0, "Hf": 0.12, "Ta": 0.53, "Ba": 0.0}, "threshold_shift_V": -0.167, "largest_force_left_eV_per_angstrom": 0.062, "dopants": {"Ba": {"effective_coordination_number": 5.87, "oxygen_bond_angstrom": 2.721, "share_of_its_oxygens_on_Si": 0.58, "share_of_its_oxygens_on_Hf": 0.25}, "Ta": {"effective_coordination_number": 5.14, "oxygen_bond_angstrom": 1.949, "share_of_its_oxygens_on_Si": 0.27, "share_of_its_oxygens_on_Hf": 0.63}}, "Si_O_Si_bridges": 43, "oxygens_on_one_Si": 10, "O_O_bonds": 0}, "structure_from_the_learned_potentials": {"cell_angstrom": [10.5, 10.5, 30.0], "elements": "O Si Si Si O O O Si O O O O O O O Si O O Si Si O O Si O O Si O O Si O Si O Si O Si O O O Si O O O O O Si Si O O O Si O O O O Si O O Si O O O O O Si O Si O Si Si Si O O O O O Hf O Hf O O Hf Hf Hf Hf Hf O O O Hf O O O O Hf O Hf O O O O O O O O O O O O O Hf O Hf Hf O Hf Hf O O O O Hf Hf O O O Hf O O Hf O Hf Hf Hf O O O Hf O O O O Hf O O O Ta O O O O Ta O O Ta O Ta O O O O O Ba O Ba O Ta O O Ta", "tags": "1110101001101010110001001000111010000111111011110110101010000101001110101111211111112121212222212212122212221221222111112111222111222211221221211111111111111111111111111", "positions_angstrom": [[0.954, 7.758, 13.604], [5.794, 8.587, 10.363], [2.576, 7.684, 13.887], [6.634, 8.382, 7.681], [10.048, 0.653, 14.993], [3.826, 2.789, 8.996], [5.866, 9.758, 11.537], [9.465, 2.589, 8.448], [0.504, 2.255, 7.985], [9.645, 5.847, 13.664], [1.633, 8.327, 10.27], [0.215, 10.23, 7.942], [4.198, 8.562, 9.988], [9.564, 5.928, 6.261], [5.026, 0.935, 13.578], [0.152, 10.073, 6.307], [0.207, 3.423, 11.161], [10.168, 3.128, 13.973], [8.408, 1.641, 6.012], [4.251, 2.934, 7.456], [5.741, 6.997, 7.683], [3.287, 10.234, 11.776], [5.97, 5.375, 7.604], [7.142, 5.053, 6.54], [6.121, 7.018, 10.686], [5.689, 0.572, 6.274], [8.088, 7.968, 7.137], [10.138, 7.206, 8.572], [10.39, 1.851, 10.972], [1.372, 4.909, 12.885], [6.316, 5.347, 10.58], [8.391, 1.663, 7.647], [4.127, 3.149, 10.544], [6.766, 9.087, 9.123], [2.854, 0.858, 6.319], [1.548, 0.157, 5.647], [4.211, 0.313, 5.604], [1.071, 0.997, 10.19], [0.518, 7.115, 10.01], [0.83, 4.837, 15.507], [7.284, 4.946, 11.732], [8.869, 8.321, 13.336], [4.862, 4.56, 10.92], [4.683, 4.481, 7.157], [10.041, 7.266, 12.934], [3.013, 8.735, 11.081], [6.897, 6.944, 15.061], [9.164, 2.006, 9.935], [3.076, 2.492, 6.394], [9.448, 1.662, 13.837], [1.309, 5.667, 10.248], [6.43, 4.784, 9.039], [10.036, 7.208, 11.311], [9.149, 4.119, 8.052], [0.201, 4.658, 14.002], [2.651, 0.53, 7.93], [3.217, 7.746, 12.376], [9.586, 7.378, 7.038], [9.504, 0.503, 5.613], [8.792, 3.213, 5.613], [6.974, 1.133, 5.423], [4.827, 1.824, 11.173], [6.045, 9.573, 6.768], [4.8, 0.434, 12.043], [5.433, 1.809, 7.31], [8.686, 4.574, 6.558], [7.502, 1.542, 16.783], [10.18, 10.166, 16.317], [1.433, 4.437, 11.327], [1.196, 0.878, 8.564], [10.044, 1.142, 12.384], [10.424, 8.464, 6.141], [8.342, 2.535, 20.961], [4.841, 1.075, 16.41], [1.312, 2.528, 20.871], [7.003, 3.956, 17.094], [10.087, 1.273, 22.762], [2.979, 3.824, 20.466], [4.845, 8.003, 20.789], [8.478, 5.229, 20.63], [4.743, 1.266, 18.43], [10.012, 3.872, 20.432], [10.075, 9.011, 20.479], [6.578, 9.395, 20.378], [6.587, 5.052, 24.15], [4.672, 8.314, 17.234], [4.838, 9.004, 24.515], [4.844, 2.96, 20.951], [4.838, 7.636, 23.044], [4.633, 5.587, 17.133], [3.083, 3.801, 22.564], [6.587, 6.52, 22.756], [10.09, 3.801, 22.567], [10.086, 5.05, 24.153], [3.085, 1.272, 22.759], [8.372, 1.338, 18.713], [4.834, 3.755, 24.515], [1.34, 9.0, 24.516], [9.964, 7.573, 19.045], [10.086, 6.52, 22.76], [10.125, 5.146, 18.618], [1.339, 3.754, 24.527], [1.336, 0.943, 24.577], [8.337, 0.947, 24.576], [1.207, 9.746, 16.374], [8.333, 6.198, 24.574], [6.594, 3.799, 22.567], [4.838, 0.945, 24.569], [6.231, 5.632, 19.745], [4.838, 2.386, 23.043], [6.594, 9.049, 22.561], [1.406, 1.306, 18.759], [1.336, 7.635, 23.042], [1.336, 6.197, 24.574], [8.338, 7.637, 23.042], [1.436, 6.398, 19.138], [2.698, 3.446, 11.239], [6.793, 7.989, 18.948], [1.207, 5.037, 20.614], [1.334, 7.801, 20.924], [10.087, 10.297, 24.147], [3.065, 9.271, 20.481], [4.601, 0.0, 20.241], [5.596, 3.12, 18.409], [3.089, 6.521, 22.76], [6.589, 10.301, 24.146], [10.089, 9.05, 22.56], [8.595, 10.346, 20.182], [6.639, 3.78, 20.367], [8.271, 7.916, 20.946], [1.336, 2.388, 23.051], [8.339, 2.39, 23.049], [3.086, 10.297, 24.146], [8.342, 3.755, 24.526], [1.21, 10.276, 20.113], [9.911, 0.319, 17.79], [3.086, 5.05, 24.151], [6.591, 1.272, 22.756], [6.566, 0.469, 18.98], [4.839, 6.197, 24.577], [8.34, 9.004, 24.517], [4.874, 6.882, 18.813], [3.086, 9.049, 22.559], [2.004, 7.078, 16.95], [3.397, 3.713, 15.361], [3.014, 5.242, 16.216], [6.223, 3.302, 15.335], [7.665, 5.833, 17.614], [6.705, 9.886, 15.008], [3.073, 8.855, 14.912], [8.214, 6.54, 19.245], [1.931, 4.714, 17.806], [3.072, 2.374, 19.012], [0.166, 3.856, 17.157], [7.866, 1.649, 13.92], [2.904, 8.758, 16.918], [1.164, 2.251, 16.867], [2.896, 8.006, 18.945], [3.451, 5.637, 19.687], [8.984, 3.748, 16.429], [10.268, 2.575, 18.85], [2.599, 1.291, 14.817], [3.153, 6.323, 14.564], [5.64, 5.154, 13.645], [7.938, 3.348, 18.797], [7.83, 8.451, 14.916], [9.165, 8.883, 16.199], [2.969, 10.48, 18.049], [6.364, 1.359, 15.219]]}, "structure_after_r2SCAN": {"cell_angstrom": [10.5, 10.5, 30.0], "elements": "O Si Si Si O O O Si O O O O O O O Si O O Si Si O O Si O O Si O O Si O Si O Si O Si O O O Si O O O O O Si Si O O O Si O O O O Si O O Si O O O O O Si O Si O Si Si Si O O O O O Hf O Hf O O Hf Hf Hf Hf Hf O O O Hf O O O O Hf O Hf O O O O O O O O O O O O O Hf O Hf Hf O Hf Hf O O O O Hf Hf O O O Hf O O Hf O Hf Hf Hf O O O Hf O O O O Hf O O O Ta O O O O Ta O O Ta O Ta O O O O O Ba O Ba O Ta O O Ta", "tags": "1110101001101010110001001000111010000111111011110110101010000101001110101111211111112121212222212212122212221221222111112111222111222211221221211111111111111111111111111", "positions_angstrom": [[0.806, 7.787, 13.442], [5.773, 8.567, 10.332], [2.413, 7.677, 13.728], [6.634, 8.382, 7.681], [9.759, 0.678, 14.883], [3.826, 2.789, 8.996], [5.796, 9.739, 11.502], [9.465, 2.589, 8.448], [0.504, 2.255, 7.985], [9.458, 5.899, 13.535], [1.601, 8.325, 10.167], [0.215, 10.23, 7.942], [4.19, 8.516, 9.903], [9.564, 5.928, 6.261], [4.816, 0.878, 13.487], [0.152, 10.073, 6.307], [0.207, 3.377, 11.013], [9.891, 3.158, 13.79], [8.408, 1.641, 6.012], [4.251, 2.934, 7.456], [5.741, 6.997, 7.683], [3.218, 10.227, 11.612], [5.97, 5.375, 7.604], [7.142, 5.053, 6.54], [6.108, 7.012, 10.686], [5.689, 0.572, 6.274], [8.088, 7.968, 7.137], [10.138, 7.206, 8.572], [10.343, 1.809, 10.924], [1.181, 4.905, 12.778], [6.314, 5.342, 10.575], [8.391, 1.663, 7.647], [4.111, 3.162, 10.536], [6.766, 9.087, 9.123], [2.854, 0.858, 6.319], [1.548, 0.157, 5.647], [4.211, 0.313, 5.604], [1.048, 0.958, 10.185], [0.514, 7.097, 9.959], [0.592, 4.825, 15.333], [7.254, 4.926, 11.738], [8.72, 8.372, 13.137], [4.842, 4.573, 10.884], [4.683, 4.481, 7.157], [9.888, 7.296, 12.797], [2.978, 8.718, 10.959], [6.743, 6.936, 14.85], [9.114, 1.965, 9.905], [3.076, 2.492, 6.394], [9.202, 1.673, 13.7], [1.32, 5.661, 10.184], [6.43, 4.784, 9.039], [9.97, 7.18, 11.192], [9.149, 4.119, 8.052], [-0.038, 4.667, 13.835], [2.651, 0.53, 7.93], [3.135, 7.736, 12.26], [9.586, 7.378, 7.038], [9.504, 0.503, 5.613], [8.792, 3.213, 5.613], [6.974, 1.133, 5.423], [4.81, 1.826, 11.132], [6.045, 9.573, 6.768], [4.71, 0.41, 11.94], [5.433, 1.809, 7.31], [8.686, 4.574, 6.558], [7.267, 1.541, 16.6], [9.952, 10.162, 16.162], [1.39, 4.421, 11.248], [1.196, 0.878, 8.564], [9.952, 1.12, 12.33], [10.424, 8.464, 6.141], [8.011, 2.468, 20.66], [4.584, 1.012, 16.245], [0.993, 2.473, 20.553], [6.758, 3.921, 16.852], [9.749, 1.22, 22.46], [2.658, 3.798, 20.165], [4.524, 7.961, 20.49], [8.153, 5.205, 20.371], [4.457, 1.248, 18.249], [9.671, 3.861, 20.148], [9.759, 8.984, 20.188], [6.264, 9.364, 20.114], [6.249, 4.999, 23.848], [4.405, 8.299, 17.027], [4.5, 8.951, 24.213], [4.508, 2.905, 20.651], [4.5, 7.583, 22.742], [4.354, 5.542, 16.902], [2.744, 3.749, 22.262], [6.249, 6.467, 22.454], [9.752, 3.749, 22.265], [9.748, 4.998, 23.851], [2.747, 1.22, 22.457], [8.073, 1.317, 18.536], [4.496, 3.702, 24.213], [1.001, 8.948, 24.214], [9.646, 7.552, 18.752], [9.748, 6.468, 22.458], [9.822, 5.122, 18.361], [1.001, 3.701, 24.225], [0.998, 0.891, 24.275], [7.999, 0.894, 24.274], [1.01, 9.834, 16.196], [7.995, 6.146, 24.272], [6.256, 3.747, 22.265], [4.5, 0.892, 24.267], [5.924, 5.602, 19.484], [4.499, 2.333, 22.741], [6.256, 8.996, 22.259], [1.098, 1.284, 18.571], [0.998, 7.583, 22.739], [0.998, 6.144, 24.272], [7.999, 7.585, 22.74], [1.119, 6.369, 18.898], [2.692, 3.467, 11.258], [6.501, 7.964, 18.675], [0.883, 4.992, 20.354], [1.001, 7.753, 20.626], [9.749, 10.245, 23.845], [2.764, 9.275, 20.173], [4.348, -0.025, 20.081], [5.342, 3.089, 18.184], [2.75, 6.469, 22.458], [6.251, 10.248, 23.844], [9.751, 8.997, 22.258], [8.262, 10.306, 19.979], [6.31, 3.752, 20.085], [7.962, 7.862, 20.659], [0.998, 2.336, 22.749], [8.001, 2.337, 22.746], [2.748, 10.244, 23.844], [8.004, 3.703, 24.223], [0.883, 10.248, 19.914], [9.64, 0.244, 17.658], [2.748, 4.997, 23.849], [6.252, 1.219, 22.454], [6.272, 0.443, 18.742], [4.5, 6.145, 24.275], [8.002, 8.951, 24.215], [4.583, 6.846, 18.57], [2.748, 8.996, 22.257], [1.714, 7.053, 16.699], [3.125, 3.665, 15.147], [2.733, 5.184, 16.01], [5.935, 3.255, 15.126], [7.361, 5.805, 17.353], [6.554, 9.88, 14.843], [2.873, 8.86, 14.743], [7.908, 6.52, 18.979], [1.651, 4.659, 17.606], [2.77, 2.356, 18.719], [-0.12, 3.81, 16.934], [7.62, 1.642, 13.724], [2.633, 8.725, 16.738], [0.882, 2.204, 16.648], [2.582, 7.942, 18.696], [3.146, 5.609, 19.445], [8.716, 3.758, 16.154], [9.958, 2.552, 18.585], [2.322, 1.26, 14.571], [2.943, 6.299, 14.392], [5.408, 5.184, 13.536], [7.677, 3.354, 18.558], [7.669, 8.442, 14.722], [9.02, 8.827, 16.005], [2.712, 10.384, 18.011], [6.118, 1.321, 15.052]]}, "run_times": ["melt and quench of 2 cells with the learned potential PET-MAD, 64 runs (169 atoms): 2,035 to 5,130 s each on 4 vCPUs (AMD EPYC, Intel Xeon).", "r²SCAN relaxation, 128 runs (169 atoms): 124 to 1,449 s each on 16 vCPUs (AMD EPYC, Intel Xeon).", "HSE06 single point, 4 runs (169 atoms): 440 to 736 s each on 16 vCPUs (AMD EPYC, Intel Xeon)."]}